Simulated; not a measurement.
{"material": "amorphous SiO₂/largely crystalline HfO₂ with an oxide layer of Ti", "family": "dipole layers between amorphous silica and largely crystalline hafnia", "design": {"dopant": "Ti", "codopant": null, "share": 50}, "added_cations_1e14_per_cm2": {"Ti": 7.26}, "method": "Learned potentials made this structure. NEP89 quenched the two films, and PET-MAD relaxed them, and then, with every mass set to 25 u, melted the middle of the stack at 5000 K, held it at 3200 K for 4.5 ps, cooled it to 1400 K in 9 ps and then to 100 K, and relaxed it. r²SCAN at 500 eV (PAW, Γ point, dipole correction) then relaxed it for up to 12 steps, towards 0.12 eV/Å. Atoms tagged 0 stayed where the potentials put them, and those tagged 2 moved as one body. The undoped stacks' and crystalline oxides' values were calculated beforehand in the DFT code, with the same PAW files. A threshold shift is the vacuum step of a blank, which is the same stack with a layer of HfO₂, less this stack's.", "check_against_measurements": "This method missed its check: for six elements, differences between mean shifts were 0.32 V off, where 0.25 was allowed and predicting no change gives 0.44. That supports a large change's direction, and not its size. The other quantities are unchecked. Measured with Ti alone, in other stacks: about +0.25 V for 1 nm of its oxide (Maeng et al., Applied Physics Letters 96, 082905, 2010).", "limits": "There is no silicon channel, gate metal or fixed charge, and the layer was put at the interface by hand. The potentials have no explicit long-range electrostatics. PET-MAD's energies favour large dipoles more than r²SCAN's do, so it probably exaggerates differences between layers. The slab's free faces can set its gap. The melt's height is fixed by an assumed volume for each oxide, which the added thickness mostly repeats.", "note": "This is one small glass. Its step scatters from glass to glass by 0.6 to 1.2 V, depending on the layer, so only the mean of many is a prediction. A state's shares are as the DFT code divides it among the atoms, and another division would give other shares.", "zero_of_the_shifts": "The blank only adds HfO₂ to HfO₂, which should shift nothing, yet its vacuum step lies 0.26 ± 0.05 V from that of the stack with no layer, for an unknown cause. So the zero of these shifts is unsure by about that much, and those from the blank were mostly more negative than the measured ones. This layer's mean shift is negative from the blank and positive from the stack with no layer, so the calculation doesn't show which way it moves a threshold.", "threshold_shift_of_all_cells_V": {"mean": -0.029, "standard_error": 0.062, "cells": 127, "mean_from_the_stack_with_no_layer": 0.234}, "r2SCAN": {"vacuum_step_hafnia_less_silica_eV": -1.738, "slab_gap_eV": 3.076, "highest_filled_state_shares": {"O": 0.95, "Si": 0.0, "Hf": 0.04, "Ti": 0.0}, "lowest_empty_state_shares": {"O": 0.23, "Si": 0.01, "Hf": 0.03, "Ti": 0.74}, "threshold_shift_V": -0.039, "largest_force_left_eV_per_angstrom": 0.173, "dopants": {"Ti": {"effective_coordination_number": 4.48, "oxygen_bond_angstrom": 1.882, "share_of_its_oxygens_on_Si": 0.34, "share_of_its_oxygens_on_Hf": 0.59}}, "Si_O_Si_bridges": 40, "oxygens_on_one_Si": 16, "O_O_bonds": 0}, "structure_from_the_learned_potentials": {"cell_angstrom": [10.5, 10.5, 30.0], "elements": "O O Si O Si Si Si O O O O Si O O O O O O O Si O Si O Si O Si Si O O Si O Si O O O O O Si O O Si O Si Si O O Si O O O O Si Si O O O Si O Si O O O O O O O O Si O Si Si O O O O O Hf O O Hf Hf Hf O O Hf O O O O O Hf O O Hf Hf Hf Hf O O O O O Hf O Hf O O O Hf O O O O O O O Hf Hf Hf Hf Hf O Hf Hf O O O O O O Hf O O Hf O O O Hf O O Hf O O O O O Ti Ti O O O O O O Ti Ti O O Ti Ti Ti O O O O Ti O O", "tags": "101011100100100101101010100100100100001110111010000001001110011101100010112121111111211222211212121111211221211222221111112121111111211112211111111111111111111111111111", "positions_angstrom": [[3.308, 1.387, 10.298], [4.858, 1.587, 7.939], [5.114, 6.99, 9.798], [4.294, 5.002, 7.017], [8.582, 3.092, 12.729], [4.035, 0.394, 11.309], [1.596, 7.033, 14.066], [9.667, 4.363, 6.422], [8.791, 8.791, 8.565], [10.416, 4.868, 16.669], [9.619, 6.216, 8.085], [8.195, 3.984, 7.042], [4.549, 6.172, 11.075], [8.882, 0.385, 5.47], [7.023, 5.058, 6.686], [8.894, 3.336, 11.135], [2.601, 3.229, 6.206], [3.026, 9.882, 11.991], [7.595, 9.993, 11.79], [2.325, 1.642, 6.306], [1.525, 5.576, 14.734], [7.65, 1.052, 6.316], [3.041, 7.649, 13.75], [9.894, 7.629, 8.821], [5.517, 9.112, 12.947], [5.708, 5.776, 7.274], [1.197, 8.036, 6.546], [0.713, 6.94, 12.718], [0.794, 8.129, 8.143], [0.125, 5.529, 6.991], [6.247, 7.94, 10.506], [8.999, 10.402, 8.571], [2.305, 1.253, 7.91], [2.245, 6.431, 18.107], [0.942, 1.291, 5.564], [7.701, 0.554, 7.868], [5.988, 5.991, 8.862], [3.509, 1.893, 8.816], [10.217, 9.305, 12.214], [6.148, 5.756, 13.304], [5.8, 2.524, 11.944], [0.524, 9.231, 5.693], [5.615, 5.226, 11.856], [0.732, 1.315, 14.841], [9.224, 6.703, 15.05], [8.339, 3.732, 8.639], [1.138, 4.354, 15.747], [3.242, 3.494, 8.826], [4.696, 9.592, 7.382], [5.389, 7.23, 6.612], [7.774, 2.646, 6.263], [4.857, 0.524, 6.681], [4.173, 8.086, 7.29], [6.971, 4.969, 10.939], [3.883, 7.493, 8.784], [3.593, 0.827, 5.697], [7.655, 3.679, 10.15], [7.255, 0.793, 18.239], [10.07, 7.716, 11.919], [1.544, 5.079, 7.651], [6.196, 0.616, 5.783], [9.896, 0.422, 15.32], [4.853, 1.307, 12.382], [10.169, 7.38, 10.366], [0.556, 6.672, 5.925], [9.342, 0.501, 10.035], [0.701, 2.92, 15.05], [10.387, 0.167, 6.05], [2.803, 8.039, 6.429], [2.924, 4.26, 7.421], [6.185, 9.248, 11.466], [10.269, 0.291, 7.661], [5.12, 2.581, 21.305], [8.598, 0.84, 21.614], [6.178, 4.356, 22.706], [8.773, 4.476, 13.54], [1.904, 6.102, 23.683], [5.075, 6.092, 21.255], [6.984, 9.923, 16.046], [1.793, 5.675, 19.824], [7.125, 2.813, 18.062], [6.591, 9.334, 18.171], [7.659, 9.461, 19.96], [8.61, 7.852, 21.699], [9.589, 0.854, 23.46], [6.826, 7.62, 14.589], [0.721, 1.069, 20.036], [6.177, 0.856, 22.713], [8.375, 2.603, 23.807], [3.233, 7.854, 23.644], [7.066, 6.108, 22.088], [7.543, 6.153, 20.113], [7.836, 7.63, 17.947], [1.904, 9.6, 23.686], [4.155, 7.847, 21.777], [7.067, 2.605, 22.088], [1.879, 9.798, 19.948], [8.373, 6.098, 23.803], [5.641, 4.125, 18.362], [4.806, 4.524, 15.209], [4.625, 6.001, 17.186], [3.047, 8.009, 19.945], [9.59, 4.354, 23.448], [2.104, 9.36, 17.858], [9.273, 0.622, 19.608], [3.229, 0.852, 23.634], [0.152, 2.596, 22.744], [10.418, 9.187, 19.866], [7.067, 9.606, 22.091], [8.668, 4.382, 21.709], [2.577, 6.089, 21.744], [8.372, 9.6, 23.814], [0.151, 6.101, 22.747], [0.151, 9.6, 22.756], [6.176, 7.856, 22.715], [0.864, 4.349, 24.52], [4.164, 4.307, 21.792], [4.195, 0.865, 21.853], [0.454, 9.304, 16.675], [9.26, 4.193, 19.762], [2.661, 9.703, 13.895], [1.097, 8.414, 14.947], [9.589, 7.854, 23.456], [9.053, 7.717, 19.659], [3.231, 4.356, 23.632], [5.474, 7.717, 18.884], [3.277, 0.783, 20.019], [2.619, 9.587, 21.845], [10.226, 7.591, 17.401], [7.435, 2.967, 20.119], [6.452, 5.978, 18.335], [5.133, 9.596, 21.274], [0.863, 0.854, 24.53], [3.611, 0.785, 16.946], [10.25, 6.119, 19.785], [4.154, 10.369, 15.057], [8.234, 4.767, 18.088], [1.903, 2.601, 23.681], [0.862, 7.848, 24.528], [4.663, 9.861, 17.861], [3.675, 7.783, 17.921], [4.94, 2.241, 16.872], [3.224, 4.199, 19.895], [2.663, 2.573, 21.817], [7.036, 2.621, 12.973], [2.49, 4.054, 16.571], [5.532, 6.244, 15.338], [9.222, 0.251, 11.812], [1.75, 0.521, 15.934], [9.284, 2.407, 18.681], [7.879, 2.351, 16.206], [1.378, 0.742, 13.505], [9.446, 10.257, 17.681], [4.748, 7.973, 15.886], [2.155, 2.466, 19.762], [9.156, 6.203, 16.739], [0.765, 3.844, 19.852], [9.416, 1.712, 12.988], [8.044, 6.193, 13.727], [4.271, 4.059, 16.831], [5.775, 9.076, 14.784], [8.605, 7.187, 12.383], [7.029, 5.81, 16.282], [4.851, 3.826, 12.051], [6.49, 2.522, 10.422], [8.328, 0.688, 16.371], [5.222, 10.148, 10.514], [2.455, 2.039, 18.083]]}, "structure_after_r2SCAN": {"cell_angstrom": [10.5, 10.5, 30.0], "elements": "O O Si O Si Si Si O O O O Si O O O O O O O Si O Si O Si O Si Si O O Si O Si O O O O O Si O O Si O Si Si O O Si O O O O Si Si O O O Si O Si O O O O O O O O Si O Si Si O O O O O Hf O O Hf Hf Hf O O Hf O O O O O Hf O O Hf Hf Hf Hf O O O O O Hf O Hf O O O Hf O O O O O O O Hf Hf Hf Hf Hf O Hf Hf O O O O O O Hf O O Hf O O O Hf O O Hf O O O O O Ti Ti O O O O O O Ti Ti O O Ti Ti Ti O O O O Ti O O", "tags": "101011100100100101101010100100100100001110111010000001001110011101100010112121111111211222211212121111211221211222221111112121111111211112211111111111111111111111111111", "positions_angstrom": [[3.397, 1.333, 10.284], [4.858, 1.587, 7.939], [5.081, 6.921, 9.822], [4.294, 5.002, 7.017], [8.678, 2.866, 12.698], [4.125, 0.306, 11.254], [1.74, 6.6, 13.976], [9.667, 4.363, 6.422], [8.791, 8.791, 8.565], [10.669, 4.453, 16.542], [9.619, 6.216, 8.085], [8.195, 3.984, 7.042], [4.565, 6.015, 11.065], [8.882, 0.385, 5.47], [7.023, 5.058, 6.686], [8.934, 3.202, 11.116], [2.601, 3.229, 6.206], [3.148, 9.668, 11.772], [7.632, 9.728, 12.008], [2.325, 1.642, 6.306], [1.693, 5.094, 14.549], [7.65, 1.052, 6.316], [3.178, 7.146, 13.504], [9.894, 7.629, 8.821], [5.439, 8.899, 13.064], [5.708, 5.776, 7.274], [1.197, 8.036, 6.546], [0.742, 6.674, 12.703], [0.794, 8.129, 8.143], [0.125, 5.529, 6.991], [6.205, 7.818, 10.612], [8.999, 10.402, 8.571], [2.305, 1.253, 7.91], [2.557, 5.86, 18.166], [0.942, 1.291, 5.564], [7.701, 0.554, 7.868], [5.988, 5.991, 8.862], [3.509, 1.893, 8.816], [10.314, 9.11, 12.26], [6.268, 5.534, 13.298], [5.857, 2.379, 11.96], [0.524, 9.231, 5.693], [5.668, 5.093, 11.838], [0.989, 0.813, 15.01], [9.41, 6.43, 15.068], [8.339, 3.732, 8.639], [1.379, 3.894, 15.624], [3.242, 3.494, 8.826], [4.696, 9.592, 7.382], [5.389, 7.23, 6.612], [7.774, 2.646, 6.263], [4.857, 0.524, 6.681], [4.173, 8.086, 7.29], [7.003, 4.864, 10.899], [3.883, 7.493, 8.784], [3.593, 0.827, 5.697], [7.687, 3.569, 10.147], [7.568, 0.293, 18.34], [10.132, 7.529, 11.933], [1.544, 5.079, 7.651], [6.196, 0.616, 5.783], [10.102, -0.103, 15.287], [4.86, 1.19, 12.413], [10.181, 7.317, 10.357], [0.556, 6.672, 5.925], [9.287, 0.391, 10.087], [0.904, 2.433, 15.022], [10.387, 0.167, 6.05], [2.803, 8.039, 6.429], [2.924, 4.26, 7.421], [6.196, 9.1, 11.592], [10.269, 0.291, 7.661], [5.497, 2.016, 21.38], [8.976, 0.302, 21.675], [6.559, 3.797, 22.778], [8.902, 4.218, 13.556], [2.284, 5.543, 23.755], [5.463, 5.535, 21.329], [7.152, 9.422, 16.177], [2.166, 5.194, 19.931], [7.59, 2.307, 18.154], [6.858, 8.83, 18.299], [8.004, 8.921, 20.046], [8.992, 7.294, 21.767], [9.97, 0.294, 23.533], [6.965, 7.279, 14.66], [1.089, 0.532, 20.082], [6.558, 0.296, 22.785], [8.756, 2.044, 23.88], [3.614, 7.295, 23.716], [7.447, 5.549, 22.16], [7.898, 5.604, 20.159], [8.1, 7.128, 18.007], [2.285, 9.04, 23.758], [4.526, 7.283, 21.851], [7.448, 2.046, 22.16], [2.216, 9.244, 20.034], [8.754, 5.539, 23.875], [6.007, 3.51, 18.236], [5.146, 4.041, 15.186], [4.937, 5.452, 17.222], [3.344, 7.41, 20.023], [9.971, 3.795, 23.52], [2.405, 8.812, 17.926], [9.652, 0.09, 19.67], [3.61, 0.293, 23.706], [0.533, 2.037, 22.817], [10.744, 8.671, 19.926], [7.448, 9.047, 22.163], [9.052, 3.864, 21.79], [2.978, 5.558, 21.852], [8.753, 9.041, 23.886], [0.532, 5.542, 22.819], [0.532, 9.04, 22.828], [6.557, 7.296, 22.787], [1.245, 3.79, 24.593], [4.553, 3.752, 21.879], [4.563, 0.3, 21.908], [0.763, 8.784, 16.711], [9.628, 3.738, 19.844], [3.062, 9.169, 13.658], [1.426, 7.914, 15.001], [9.97, 7.295, 23.529], [9.38, 7.191, 19.687], [3.612, 3.796, 23.705], [5.762, 7.148, 18.928], [3.616, 0.227, 20.061], [3.003, 9.032, 21.915], [10.493, 7.101, 17.498], [7.786, 2.507, 20.207], [6.762, 5.421, 18.356], [5.513, 9.033, 21.321], [1.244, 0.295, 24.602], [3.779, 0.24, 17.059], [10.624, 5.634, 19.875], [4.216, 9.817, 15.199], [8.592, 4.287, 18.126], [2.284, 2.042, 23.753], [1.243, 7.289, 24.6], [4.95, 9.331, 17.93], [3.967, 7.225, 17.963], [5.028, 1.671, 16.644], [3.593, 3.706, 20.015], [3.05, 2.008, 21.896], [7.127, 2.41, 12.956], [2.753, 3.619, 16.417], [5.76, 5.766, 15.4], [9.252, 0.013, 11.849], [1.801, 0.187, 16.316], [9.664, 1.921, 18.811], [8.236, 1.807, 16.284], [1.747, 0.185, 13.766], [9.738, 9.755, 17.712], [4.843, 7.437, 15.893], [2.508, 1.986, 19.878], [9.417, 5.768, 16.717], [1.122, 3.36, 19.993], [9.525, 1.487, 12.935], [8.191, 5.928, 13.747], [4.533, 3.462, 16.757], [5.883, 8.671, 14.94], [8.679, 6.984, 12.417], [7.322, 5.368, 16.28], [4.923, 3.687, 12.065], [6.531, 2.402, 10.428], [8.595, 0.119, 16.407], [5.415, 10.11, 10.582], [2.875, 1.717, 18.201]]}, "run_times": ["melt and quench of 2 cells with the learned potential PET-MAD, 64 runs (168 atoms): 2,288 to 5,323 s each on 4 vCPUs (AMD EPYC, Intel Xeon).", "r²SCAN relaxation, 128 runs (168 atoms): 71 to 881 s each on 16 vCPUs (AMD EPYC, Intel Xeon).", "HSE06 single point, 4 runs (168 atoms): 429 to 846 s each on 16 vCPUs (AMD EPYC, Intel Xeon)."]}